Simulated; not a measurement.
{"formula": "C5H8BF3N2", "space_group": "P2_1/m", "property": "refractive index and optical absorption", "method": {"name": "r²SCAN+rVV10 by independent particles, moved to HSE06's gap, without excitons, local fields, phonons or spin–orbit coupling", "program": "dft", "known_error": "In our tests on three crystals of molecules or rare-gas atoms the refractive index was 6 to 9% too high, partly because their relaxed cells are denser than the measured ones."}, "notes": ["Local fields, which are strong in a molecule or a molecular ion, would lower the index most along its bonds, and can halve the birefringence.", "The onsets rest on HSE06's gap, which is too narrow in such crystals, and leave out excitons, which lower a real edge and so take back much of that error, or reverse it. In our two tests, that gap lay 0.3 and 0.4 eV above the measured edge of absorption.", "The remaining notes are on the crystal's structure and ground state.", "In a crystal of molecules, the gap in r²SCAN+rVV10 was typically 35 to 45% narrower than by G₀W₀ in our tests."], "structure": {"cell": {"a": 7.045, "b": 6.638, "c": 7.396, "beta": 104.91}, "sites": [["C", "2e", 0.0621, 0.25, 0.4021], ["C", "2e", 0.2166, 0.25, 0.5558], ["C", "2e", 0.261, 0.25, 0.9023], ["C", "2e", 0.6954, 0.25, 0.3457], ["C", "2e", 0.9424, 0.25, 0.6542], ["H", "2e", 0.0558, 0.25, 0.2553], ["H", "2e", 0.3725, 0.25, 0.5707], ["H", "2e", 0.4137, 0.25, 0.8965], ["H", "2e", 0.7047, 0.25, 0.2012], ["H", "4f", 0.2311, 0.1161, 0.9753], ["H", "4f", 0.3825, 0.6163, 0.6276], ["B", "2e", 0.7829, 0.25, 0.7791], ["N", "2e", 0.14, 0.25, 0.7093], ["N", "2e", 0.8952, 0.25, 0.4657], ["F", "2e", 0.8776, 0.25, 0.9705], ["F", "4f", 0.3375, 0.5781, 0.2638]], "relaxed_in": "r²SCAN+rVV10", "starting_structure": "a measured one from the Crystallography Open Database"}, "values": {"refractive_index_at_long_wavelengths": 1.58, "electronic_permittivity": 2.51, "refractive_index_at_589_nm": 1.6, "refractive_index_at_589_nm_by_polarisation": {"along b": 1.47, "at 29° from c": 1.65, "at 44° from a": 1.68}, "birefringence_at_long_wavelengths": 0.189, "birefringence_at_589_nm": 0.204, "abbe_number": 44, "onset_of_direct_absorption_at_1_per_μm_eV": 5.86, "onset_above_band_gap_eV": 0.69, "onset_of_direct_absorption_at_10_per_μm_eV": 5.9, "direct_absorption_at_589_nm_per_μm": 0, "efficiency_of_an_ideal_solar_cell_0.5_μm_thick_by_direct_absorption_percent": 0.0}, "ground_state": {"method": "r²SCAN+rVV10", "program": "dft", "energy_above_hull_meV_per_atom": 183, "magnetic_order": "none"}, "notes_on_the_results": {"notes": ["Every transition is moved up by 0.89 eV, which makes the least direct gap 5.18 eV, as in HSE06. That is also its band gap, to within 0.02 eV.", "The transition across r²SCAN+rVV10's least direct gap, at Γ, is forbidden or nearly so: its Kane energy 2|p|²/m is under 0.01 eV. The first transition at that point whose mean Kane energy is 1 eV or more lies 0.78 eV higher.", "Direct absorption that is under 1 per μm, but can still matter in a thick piece, begins at the least direct gap of 5.18 eV.", "Some polarisation reaches 1 per μm at 5.85 eV, and at 6.22 eV all of them do, a spread of 0.37 eV. The first polarisation lies at 8° from a and the last along b, 90° apart.", "Up to 12 eV, the mean ε₂, smoothed by 0.1 eV, has peaks of 2.9 at 6.2 eV, 2.8 at 6.9 eV, 2.3 at 7.4 eV and 1.4 at 8.1 eV.", "The remaining notes are on the crystal's structure and ground state.", "Its volume ends 6% smaller than in the measured structure from which it began. The calculation leaves out thermal and zero-point expansion."]}, "run_times": {"this_property": ["HSE06 single point with band energies (38 atoms, 3×3×3 k-mesh, bands at 7 k-points): 19 s on 16 vCPUs (AMD EPYC).", "r²SCAN+rVV10 single point with independent-particle optics (38 atoms, 60 k-points, 30-point k-mesh for the optics, 148 bands, k·p interpolation between the k-points): 15 s on 16 vCPUs (AMD EPYC).", "r²SCAN+rVV10 single point with independent-particle optics (38 atoms, 60 k-points, 1 k-point for the optics, 56 empty bands): 17 s on 16 vCPUs (Intel Xeon).", "Together these used 14 vCPU-minutes."]}}